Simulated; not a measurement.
{"formula": "WMoS4", "space_group": "Cmm2", "property": "point defect", "of": {"defect": "Ni on W's site"}, "method": {"name": "r²SCAN+rVV10 supercell at one k-point, searched from several starting structures in PBEsol, corrected for its size, and set against HSE06's band edges", "program": "VASP 6.6.1, with our DFT code for the band edges and the permittivity, and pydefect 0.10.1 for the correction", "known_error": "Twenty-nine levels of Ti to Cu, nearly all in tetrahedral semiconductors, were 0.2 eV from measured ones on average, but both in gaps of over 3.5 eV were 0.8 too high; formation energies were 0.5 eV off for Schottky and Frenkel pairs, nearly all in halides, and a like calculation of neutral oxygen vacancies was 0.8 eV off."}, "notes": ["Charges from +2 to −4 were calculated, in a supercell of 48 atoms whose images lie 9.6 Å apart. There, at one mean-value k-point, away from Γ, VASP relaxed 35 defect structures with PBEsol, and then, with r²SCAN+rVV10, the best at each charge that the defect held. A relaxation stops, often at its first step in the second functional, once it is predicted to gain under 4 meV more in the first or 8 meV in the second, and that gain is counted. One that runs out of steps may have up to 50 meV left. The size correction (after Kumagai and Oba) uses a static permittivity of 5.3 to 14.0 by axis.", "Where Ni has a partly filled d or f shell, its levels are less sure, since r²SCAN misplaces such a shell."], "caution": "Some of these results are doubtful; see the notes after them.", "values": {"host_band_gap_eV": 1.53, "stable_charges": [1, 0, -1, -2], "transition_levels": [{"charges": "+1/0", "above_valence_band_eV": 0.14, "below_conduction_band_eV": 1.4}, {"charges": "0/-1", "above_valence_band_eV": 0.55, "below_conduction_band_eV": 0.99}, {"charges": "-1/-2", "above_valence_band_eV": 1.08, "below_conduction_band_eV": 0.46}], "formation_energy_with_fermi_level_at_valence_band_top_eV": {"+2": 3.13, "+1": 2.71, "0": 2.84, "-1": 3.39, "-2": 4.47, "-3": 6.06, "-4": 8.19}, "formation_energy_with_fermi_level_in_mid_gap_eV": 2.62, "growth_for_these_energies": {"favours_the_defect": "most", "chemical_potentials_from_elements_at_0_K_eV": {"Ni": -0.78, "W": -2.15}, "in_equilibrium_with": ["solid MoS₂ from the Materials Project", "solid NiS₂ from the Materials Project"]}, "unpaired_electrons": {"+1": 1, "0": 2, "-1": 1, "-2": 0}, "capture_of_a_carrier": {"charge_before": 0, "captures": "electron", "zero_phonon_line_eV": 0.99, "relaxation_energy_eV": 0.06, "mean_phonon_energy_meV": null, "huang_rhys_factor": null, "classical_barrier_to_nonradiative_capture_eV": null, "emission_peak_if_radiative_eV": 0.93, "emission_width_at_300_K_eV": 0.13}}, "structure": {"cell": {"a": 3.179, "b": 12.644, "c": 5.488}, "sites": [["W", "2a", 0, 0, 0], ["Mo", "2b", 0, 0.5, 0.4978], ["S", "4e", 0, 0.1233, 0.3318], ["S", "4e", 0, 0.3769, 0.833]], "relaxed_in": "r²SCAN+rVV10", "starting_structure": "a calculated one from the Open Quantum Materials Database"}, "ground_state": {"method": "r²SCAN+rVV10", "program": "our DFT code", "energy_above_hull_meV_per_atom": 3, "magnetic_order": "none"}, "notes_on_the_results": {"notes": ["Aligned by the mean electrostatic potential, HSE06's valence-band top lies 0.26 eV below r²SCAN+rVV10's, and its conduction-band bottom 0.19 eV above r²SCAN+rVV10's, whose gap is 1.08 eV with the supercell's settings. These values leave out spin–orbit coupling, which narrows the ground state's gap by 0.05 eV. Unless it is said below, a deep level stays put while those edges move, so its depth changes by that edge's shift.", "At a charge of −2, it has 5 S at 2.19 to 2.34 Å, where W had 6 S at 2.40 Å (of which 1 S is now 3.25 Å away), and lies 0.6 Å off the site. At a charge of −1, with one unpaired electron and 64% of the atoms' spin on two Mo, it has 5 S at 2.20 to 2.37 Å, where W had 6 S at 2.40 Å (of which 1 S is now 3.26 Å away), and lies 0.6 Å off the site. At a charge of 0, with two unpaired electrons and 77% of the atoms' spin on three Mo and one W, it has 5 S at 2.19 to 2.39 Å, where W had 6 S at 2.40 Å (of which 1 S is now 3.23 Å away), and lies 0.6 Å off the site. At a charge of +1, with one unpaired electron and 57% of the atoms' spin on two Mo, it has 5 S at 2.19 to 2.39 Å, where W had 6 S at 2.40 Å (of which 1 S is now 3.26 Å away), and lies 0.6 Å off the site.", "These energies put the crystal 3 meV per atom above its competing phases of other formulas, which is within the functional's error, so it is taken as level with them, which narrows the chemical potentials' range or fixes them.", "At a charge of 0 the defect can capture an electron from the conduction-band bottom, which frees 0.99 eV. The atoms then move, by 9.7 amu^½ Å in mass-weighted distance, and give 0.06 eV to phonons, so the emission peaks at 0.93 eV. They relax too little within the cell for the phonons' energy to be told from noise, but by a classical estimate the band is 0.13 eV wide at half its height at 300 K. As it came, that energy is 24 meV, for a Huang–Rhys factor of 2.4, which is only for information. The two states' parabolas cross 3.8 eV up, which is the classical barrier to capture without light. Any error in HSE06's gap passes into these energies. This isn't the light of a transition within Ni's own d or f shells, which wasn't calculated. With so little relaxation the barrier can't be told from noise either. In our tests in GaN, this method's emission peaks were 0.15 to 0.9 eV too low.", "At a charge of +2, where it isn't stable, the last carriers may be the band's own, which only so small a cell holds near the defect. The size correction reaches 2.9 eV, so the energy at a charge of −3 and −4 is less sure. The level (+1/0) lies inside r²SCAN's own valence band, and would leave the gap if it moved with that edge to HSE06's. Only the nearest neighbours are listed, so longer bonds may be left out.", "The remaining notes are on the crystal's structure and ground state.", "At its size, the gap in r²SCAN+rVV10 is typically 20 to 40% too narrow, by our tests, and can be under half the real one."]}, "run_times": {"this_property": ["Our DFT code, r²SCAN single point, 2 runs (6 atoms): 5 s (120 k-points) and 9 s (360 k-points) on 4 vCPUs (AMD EPYC).", "Our DFT code, r²SCAN single point with band energies, 4 runs (6 atoms): from 6 s (120 k-points, bands at 35 k-points) to 8 s (162 k-points, bands at 4 k-points) on 4 vCPUs (AMD EPYC), summing to 30 s.", "Our DFT code, HSE06 single point with band energies (6 atoms, 162 k-points, bands at 3 k-points): 60 s on 16 vCPUs (AMD EPYC).", "Our DFT code, r²SCAN DFPT Γ-point phonons, permittivity and Born charges with their ground state (6 atoms, 160 k-points, further k-points of its own for the field's response): 25 s on 16 vCPUs (AMD EPYC).", "pydefect, finite-size charge corrections, 46 runs: 2 to 4 s each on 4 vCPUs (AMD EPYC), summing to 2.2 min.", "Its runs, timed or not, include those on the perfect crystal, and any on an element, but not those behind its hull of competing phases."]}}